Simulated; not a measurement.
{"what": "Modifying a surface, as before an etch: added HCl, on bare Cu₂O(111)", "coverage": "3 HCl molecules in the cell, which is 2.4 per nm², or 3/4 for each (1×1) cell of the unreconstructed face", "series": "The coverage changes, through 1, 3, 6, 9, 12 and 18 in the cell.", "method": "Plane-wave PAW DFT in our DFT code, with a smooth cutoff centred on 570 eV, a Γ-centred 2×2 mesh, a dipole correction, and Gaussian smearing of 0.02 eV, extrapolated to zero. Slabs and gases were relaxed in r²SCAN+rVV10. RPBE, rev-vdW-DF2 and HSE06 are single points on the r²SCAN+rVV10 structures and lattice, and of those only rev-vdW-DF2 has dispersion. The cell keeps the untreated lattice, so a modified layer can be strained. Energies have no zero-point, thermal or spin–orbit terms, and none is a barrier. Each slab's energy had a search for lower electronic states, spin-polarised ones included (a lighter one in HSE06). Each gas is the lowest of a few shapes, in each functional's own lowest spin, which needn't be the measured ground state.", "starting_surface": "Cu₆₄O₃₂, over 124.0 Å². The slab was cut from the bulk crystal, with 4 trilayers, of which the lowest 2 are held. Its back is bare and relaxed. This is the stoichiometric face, whose singly bonded Cu have sunk sideways, 1.6 Å from their sites, and move easily. A face without them may be more stable, and wasn't tried.", "search": "Basin hopping with short anneals, on the learned potentials PET-MAD-XS and PET-MAD-S (1.6), which have no spin, tried 4,599 structures, with the added atoms on the surface, in its bonds and beneath it. From the lowest, 200 more were tried on another learned potential. The lowest structures with other added elements were also tried here, first on a learned potential. The surface's own atoms could move, but none was added or lost. A structure didn't count if a molecule had come off (but for a hydride that hydrogen bonds hold), if two like added atoms had bonded, if one lay among the held atoms, or if it stood over 6 Å above the starting top. DFT calculated 20 of them and relaxed 16, with PET-MAD-S choosing the optimiser's steps. The lowest in this cell needn't be the real surface's form, nor one that it can reach.", "known_errors": "This surface's values haven't been checked against measurements. On elemental metals, r²SCAN+rVV10 overbound 14 measured adatoms by a mean 12% of their bonds (0.41 eV), and RPBE erred by 5%. Against nine measured enthalpies of reactions among main-group gases, the bare electronic energies were off by a mean 2% (0.16 eV) in r²SCAN+rVV10, 8% in RPBE, 5% in rev-vdW-DF2 and 2% in HSE06. Against four of tungsten's fluorides, which also lack spin–orbit coupling, r²SCAN+rVV10 overbound by a mean 7% (0.9 eV). Removal energies haven't been checked against measurements, and aren't etch rates. They can jump by several eV between coverages, with how well the hole heals. Of about 1,600 whose remaining atoms another calculation also reached, a fifth were over 10% lower with the rest in its lowest known form. RPBE's removal energies can be far below the others'. In one test each on Si, TiN and HfO₂, relaxing the slabs in RPBE at its own volume raised them by 1, 5 and 19% (up to 0.65 eV), which closed under a fifth of that difference. A second search, twice as hard and from another seed, ended over 0.05 eV a cell above or below the first in 3 of 78 plain overlayers, and in 33 of 76 rebuilt layers. Those 33 differed by a median 3% of the mean reaction energy (0.04 eV), and four by over 10%. On the same structures and one k-point, VASP differed from our DFT code by a mean 0.7% in both 173 reaction energies (0.01 eV) and 100 removal energies (0.03 eV). Lower structures can still have been missed. A rebuilt layer's shift of levels depends on the structure that its search ended in, which all the methods share. In 76 such layers a second search moved it by a mean 22% (0.24 eV) in r²SCAN+rVV10, and by up to 2 eV, with a change of sign. It moved 78 plain overlayers' shifts by a mean 4%, and seven of those by 0.05 to 0.5 eV. ", "lowest_structure_in_r²SCAN+rVV10": "Back bonds broken in the cell: 13. Added atoms that lie beneath a neighbour, other than H on N, O or a halogen: 0. Atoms other than H, N, O, S and halogens that lie over 1.2 Å from the starting places that they best match: 5 Cu (up to 3.1 Å; 1 lifted by over 1.5 Å, and at most 1.6). Still whole: 0 of the 3 HCl. New bonds among the surface's own atoms: 14 Cu–Cu and 3 Cu–O.", "reaction_energies_eV (negative is downhill)": [{"reaction": "HCl(g) → HCl(surface, split or whole)", "mean_from_the_starting_surface": {"r²SCAN+rVV10": -2.06, "RPBE": -1.46, "rev-vdW-DF2": -1.84, "HSE06": -2.1}, "methods_on_its_sign": "they agree", "mean_from_1_to_3_in_the_cell": {"r²SCAN+rVV10": -1.96, "RPBE": -1.21, "rev-vdW-DF2": -1.7, "HSE06": -2.41}}], "taking_off_an_atom": {"about": "The energy to take one atom of the surface into the gas, alone or with ligands from within 5 Å. PET-MAD-S ranked up to 12 unlike atoms that have enough within that reach, mostly with only their own and the nearest others, and DFT relaxed what the easiest of those left behind. That had no further search, so each value is an upper bound on its reaction's energy in this cell. A lone atom was taken from a modified site. Bonds and moves are net changes, since a like atom can drop into the hole. Only these products were tried.", "from_this_surface": [{"leaves_as": "CuCl(g)", "its_unpaired_electrons_in_r²SCAN+rVV10": 0, "energy_eV": {"r²SCAN+rVV10": 3.66, "RPBE": 2.22, "rev-vdW-DF2": 3.11, "HSE06": 2.78}, "methods_on_the_sign": "they agree", "bonds_cut": {"Cu–O": 1, "Cu–Cu": 6}, "its_ligands": "It had 1 of its 1 ligand already.", "atoms_tried": 12, "largest_move_of_the_rest_Å": 0.24}, {"leaves_as": "H₂O(g)", "its_unpaired_electrons_in_r²SCAN+rVV10": 0, "energy_eV": {"r²SCAN+rVV10": 1.21, "RPBE": 0.53, "rev-vdW-DF2": 1.09, "HSE06": 2.17}, "methods_on_the_sign": "they agree", "bonds_cut": {"Cu–O": 4, "O–H": 2}, "net_bonds_gained_by_the_rest": {"Cu–Cu": 4, "Cu–Cl": 2}, "its_ligands": "It had none of its 2 ligands, and took 2 from other atoms.", "atoms_tried": 5, "largest_move_of_the_rest_Å": 1.53, "doubts": ["Some of these results are doubtful; see the notes after them."], "notes_on_the_results": {"doubts": ["It has little or no gap in r²SCAN+rVV10, and the mesh was chosen for a slab with one."]}}]}, "the_modified_layer": {"about": "All in r²SCAN+rVV10, as means over each group. For the surface's own atoms, two numbers are the values before and after the modification. Bonds are judged by distance. A back bond joins two of the starting surface's atoms, other than H and terminal groups, and counts as broken once it's 25% longer or another atom has gone into it. ICOHP (more negative for a stronger covalent bond, and not a bond energy) and the bond order ICOBI come from our DFT code's own, still provisional projection, and compare only between bonds of the same elements. Bader's charges are left out where their basins are in doubt. Löwdin's depend on the projection, and show only trends.", "added_atoms": [{"atoms": "2 Cl, bonded to 1 Cu", "height_over_those_Å": 2.06, "Bader_charge_e": -0.62, "Löwdin_charge_e": -0.56, "Cl–Cu": {"length_Å": 2.101, "ICOHP_eV": -3.05, "ICOBI": 0.46}}, {"atoms": "1 Cl, bonded to 2 Cu", "height_over_those_Å": 1.39, "Bader_charge_e": -0.55, "Löwdin_charge_e": -0.43, "Cl–Cu": {"length_Å": 2.159, "range_Å": [2.13, 2.19], "ICOHP_eV": -2.45, "ICOBI": 0.37}}, {"atoms": "3 H, bonded to 1 O", "height_over_those_Å": 0.95, "Bader_charge_e": 0.62, "Löwdin_charge_e": 0.44, "H–O": {"length_Å": 0.967, "ICOHP_eV": -9.21, "ICOBI": 0.77}}], "lowest_and_highest_added_atom_over_the_starting_top_Å": [0.92, 1.56], "mean_distance_to_the_nearest_like_added_atom_Å": {"H": 5.69, "Cl": 5.0}, "the_surface's_atoms": [{"atoms": "3 Cu, bonded to 1 Cl of the added atoms", "rise_Å": 0.51, "Bader_charge_e": [0.32, 0.51], "change_of_Löwdin_charge_e": 0.11, "back_bonds_an_atom": {"before": 5.0, "kept": 3.0, "broken": 2.0, "new": {"Cu": 3.0}}, "kept_back_bonds": {"to": "Cu, O", "length_Å": [2.319, 2.515], "ICOHP_eV": [-1.35, -1.15], "ICOBI": [0.217, 0.15]}}, {"atoms": "1 lifted Cu, bonded to 1 Cl of the added atoms", "rise_Å": 1.6, "Bader_charge_e": [0.65, 0.53], "change_of_Löwdin_charge_e": -0.1, "back_bonds_an_atom": {"before": 4.0, "kept": 0.0, "broken": 4.0, "new": {"O": 1.0}}}, {"atoms": "3 O, bonded to 1 H of the added atoms", "rise_Å": 0.02, "Bader_charge_e": [-1.08, -1.2], "change_of_Löwdin_charge_e": 0.13, "back_bonds_an_atom": {"before": 3.0, "kept": 2.7, "broken": 0.3, "new": {"Cu": 0.3}}, "kept_back_bonds": {"to": "Cu", "length_Å": [1.801, 1.884], "ICOHP_eV": [-3.26, -2.39], "ICOBI": [0.429, 0.277]}}], "broken_back_bonds_in_the_cell": 13}, "levels_eV": {"about": "The edges are the highest filled and lowest empty levels on the mesh, from the vacuum over the top face. The whole slab's are often states of its untreated back, so the upper half's take only levels with a third or more of their weight above about the starting slab's middle, and can jump by 1 eV or more as a level crosses that share. They are a thin slab's, which may be surface states, and aren't the bulk's ionisation energy or electron affinity.", "edges": {"r²SCAN+rVV10": {"before": {"whole_slab": [-5.18, -4.31], "upper_half": [-5.18, -4.31]}, "after": {"whole_slab": [-4.95, -4.01], "upper_half": [-4.95, -3.6]}}, "HSE06": {"before": {"whole_slab": [-5.82, -3.77], "upper_half": [-5.82, -3.77]}, "after": {"whole_slab": [-5.7, -3.58], "upper_half": [-5.7, -3.15]}}}, "rise_of_the_vacuum_level_over_the_held_atoms'_potential": {"r²SCAN+rVV10": -0.25, "RPBE": -0.18, "rev-vdW-DF2": -0.26, "HSE06": -0.15}}, "other_structures": {"others_that_r²SCAN+rVV10_relaxed_to_within_0.01_to_0.2_eV_a_cell": 2, "some_with_other_sites_or_bonds (which needn't be the next lowest)": [{"r²SCAN+rVV10_energy_above_this_one_eV_a_cell": 0.06, "added_atoms": "3 H bonded to 1 O; 2 Cl bonded to 2 Cu; 1 Cl bonded to 1 Cu. Broken bonds of the surface's own: 14. New ones: 26."}, {"r²SCAN+rVV10_energy_above_this_one_eV_a_cell": 0.09, "added_atoms": "3 H bonded to 1 O; 2 Cl bonded to 2 Cu; 1 Cl bonded to 1 Cu. Broken bonds of the surface's own: 15. New ones: 24."}, {"r²SCAN+rVV10_energy_above_this_one_eV_a_cell": 0.09, "added_atoms": "3 H bonded to 1 O; 2 Cl bonded to 2 Cu; 1 Cl bonded to 1 Cu. Broken bonds of the surface's own: 14. New ones: 24."}]}, "structure": {"about": "Relaxed in r²SCAN+rVV10, in Cartesian Å, and without its 48 deepest atoms.", "cell": [[11.965, 0.0, 0.0], [-5.982, 10.362, 0.0], [0.0, 0.0, 28.0]], "added": ["Cl 3.11 5.72 12.14", "Cl 8.07 5.65 11.92", "Cl 5.54 10.17 11.91", "H -3.50 8.86 11.63", "H 2.79 9.02 11.49", "H 5.77 3.85 11.49"], "others": ["Cu 1.32 4.72 11.54", "O -0.21 3.85 10.89", "O -3.31 8.97 10.69", "O 5.69 3.69 10.54", "O 2.61 9.02 10.54", "Cu -1.58 3.05 9.97", "Cu 3.00 5.68 9.95", "Cu -0.42 5.42 9.93", "Cu 1.03 2.88 9.91", "Cu 2.53 0.28 9.89", "Cu -1.94 8.01 9.89", "Cu 8.51 5.59 9.86", "Cu 11.65 0.18 9.85", "Cu 4.12 2.97 9.84", "Cu 1.20 8.03 9.83", "Cu 7.27 3.06 9.72", "Cu 8.85 0.35 9.72", "Cu 7.24 8.15 9.72", "Cu 5.72 5.40 9.70", "Cu 4.10 8.20 9.69", "O 8.86 2.17 9.47", "O -0.37 7.18 9.45", "O 2.60 2.04 9.45", "O 5.65 7.23 9.45", "O 5.75 0.37 8.34", "O 2.78 5.57 8.11", "O 8.71 5.56 8.02", "O 11.72 0.36 8.01", "Cu 8.84 2.13 7.65", "Cu 2.73 2.07 7.64", "Cu -0.25 7.23 7.64", "Cu 5.75 7.25 7.64", "Cu 5.75 2.03 7.56", "Cu -1.67 9.90 7.56", "Cu 1.20 9.90 7.54", "Cu 2.72 7.33 7.48", "Cu 4.27 4.64 7.48", "Cu -3.21 7.34 7.47", "Cu -4.67 9.86 7.46", "Cu 1.27 4.70 7.46", "Cu -0.22 2.13 7.46", "Cu -1.71 4.70 7.46", "Cu 7.20 4.63 7.45", "Cu 4.17 9.87 7.44", "O -3.15 9.06 6.77", "O 5.72 3.73 6.77", "O -0.22 3.85 6.76", "O 2.66 9.04 6.75"]}, "beyond_DFT": {"method": "The RPA is exact exchange and the random-phase approximation's correlation on PBEsol's orbitals, in our DFT code, as single points without spin on the r²SCAN+rVV10 structures, and rSE adds renormalised single excitations. The slabs have one shifted k-point, or 2×2 where that needed a large correction, and 10 Å or more of vacuum, and the response a cutoff of 200 eV, with our DFT code's own corrections for the mesh and that cutoff. A 2×2 mesh moved three such energies by at most 2%, and six with large corrections by 1 to 22% (about 0.02 eV at most). 400 eV moved three on Si(100) by about 1%. These values haven't been checked against measurements.", "k_mesh": "1×1", "reaction": "HCl(g) → HCl(surface, split or whole)", "mean_from_the_starting_surface_eV": {"RPA": -2.04, "RPA+rSE": -2.19}}, "run_times": ["r²SCAN+rVV10 relaxation of the starting surface in our DFT code, with other functionals' single points (96 atoms): 4,288 s on 16 vCPUs (Intel Xeon).", "r²SCAN+rVV10 relaxations of a gas in our DFT code, with other functionals' single points, 3 runs (2 to 3 atoms): 291 to 800 s each on 8 vCPUs (AMD EPYC).", "relaxations with the treatment undone, on the learned potential PET-MAD-S (1.6): 26 s on 16 vCPUs (Intel Xeon 6975P-C).", "HSE06 single points in our DFT code, from r²SCAN+rVV10's states (96 atoms): 1,711 s on 32 vCPUs (AMD EPYC).", "basin hopping on the learned potentials PET-MAD-XS and PET-MAD-S (1.6), 2 runs (102 atoms): 1,239 to 1,603 s each on 16 vCPUs (Intel Xeon).", "random changes to structures, with no calculation: 7 s on 4 vCPUs (AMD EPYC).", "relaxations with a learned potential, and not DFT, 3 runs (102 atoms): 2 to 32 s each on one shared H100.", "r²SCAN+rVV10 relaxations of a coverage's candidates in our DFT code, with other functionals' single points (102 atoms): 19,994 s on 16 vCPUs (Intel Xeon).", "r²SCAN+rVV10 relaxations of the surfaces that products leave behind, in our DFT code, with other functionals' single points (99 atoms): 17,200 s on 16 vCPUs (AMD EPYC).", "HSE06 single points in our DFT code, from r²SCAN+rVV10's states (99 atoms): 167 s on one H100.", "the RPA on PBEsol's orbitals, in our DFT code, 3 runs (2 to 102 atoms): 12 to 63 s each on one H100."]}